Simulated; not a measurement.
{"formula": "LiCdRuF6", "space_group": "P-31c", "property": "effective masses", "method": {"name": "r²SCAN without spin–orbit coupling or phonons, as the bare bands' conductivity masses, averaged over each edge's carriers at 300 K", "program": "The DFT code and BoltzTraP2 26.3.1"}, "notes": ["A carrier's mass is the harmonic mean over directions.", "The distance to the next band is the least at one k-point, among the states within 0.1 eV of the edge.", "A density-of-states mass is that of one band with both spins which would hold as many carriers.", "The moments are held in their order, which a real crystal may have lost at 300 K. Another order, even of nearly the same energy, can halve or double a heavy mass.", "Values are capped at 50 mₑ. A heavier mass is only rough, and the interpolation's noise can make it far too light.", "The remaining notes are on the crystal's structure and ground state.", "r²SCAN can choose the wrong magnetic order, or give one to a crystal that really has none."], "caution": "Some of these results are doubtful; see the notes after them.", "structure": {"cell": {"a": 5.193, "c": 9.572}, "sites": [["Li", "2c", "1/3", "2/3", 0.25], ["Cd", "2b", 0, 0, 0], ["Ru", "2d", "2/3", "1/3", 0.25], ["F", "12i", 0.0021, 0.3506, 0.6367]], "relaxed_in": "r²SCAN", "starting_structure": "a calculated one from the Alexandria database"}, "values": {"electron_mass_mₑ": "over 50", "electron_masses_by_direction_mₑ": {"in the ab plane": "over 50", "along c": "over 50"}, "electron_density_of_states_mass_mₑ": 25, "effective_density_of_conduction_states_at_300_K_per_cm3": 3.1e+21, "conduction_bottom_at": "Γ", "distance_to_the_next_conduction_band_of_its_spin_eV": 0.0, "distance_to_the_conduction_bottom_of_the_other_spin_eV": 1.2, "hole_mass_mₑ": 17, "hole_masses_by_direction_mₑ": {"in the ab plane": 15, "along c": 26}, "hole_density_of_states_mass_mₑ": 14, "effective_density_of_valence_states_at_300_K_per_cm3": 1.3e+21, "valence_top_at": "Γ", "distance_to_the_next_valence_band_of_its_spin_eV": 0.0, "distance_to_the_valence_top_of_the_other_spin_eV": 0.4}, "ground_state": {"method": "r²SCAN", "program": "dft", "energy_above_hull_meV_per_atom": 30, "magnetic_order": "ferromagnetic", "kind_of_order_is_decided_in_this_method": false}, "notes_on_the_results": {"notes": ["Electrons, whose edge lies at Γ: 120 mₑ in the ab plane and 170 along c, with a harmonic mean of 130. Their density-of-states mass, that of one band with both spins which would hold as many carriers as all their valleys do, is 24.7 mₑ. Two bands of one spin meet at the edge, to within 5 meV. The other spin's edge lies about 1.20 eV higher.", "Two bands of one spin meet at the valence top, to within 5 meV.", "The gap of these bands, 0.88 eV, is well under HSE06's, 2.78, so their edges may be other states than the real ones, or have other shapes.", "The interpolation failed our checks on a uniform k-mesh of 320 points, so these masses are from one of 726, with any finer points near the band edges.", "The remaining notes are on the crystal's structure and ground state.", "The magnetic order is undecided, since the lowest states are too close to rank with confidence.", "Without a U, the gap in r²SCAN of a compound with moments on an open d shell can be several times too narrow.", "The ground state leaves out spin–orbit coupling, which is strong on Ru, and can change or remove the moments, and with them the order and any gap."], "on_the_method": {"known_error": "We have no test on magnets or on bands as narrow as its electrons' and holes', whose masses depend strongly on the functional, and whose real carriers often hop as small polarons."}}, "run_times": {"this_property": ["r²SCAN single point with band energies, 9 runs (18 atoms, 196 k-points, spin-polarised): from 6 s (bands at 40 k-points) to 2.6 min (bands at 320 k-points) on 16 vCPUs, summing to 6.8 min.", "BoltzTraP2, band interpolation and Boltzmann transport, 2 runs (18 atoms, 10 bands): 7 s (58 irreducible k-points) and 12 s (336 irreducible k-points) on 4 vCPUs (AMD EPYC).", "Together these used 1.8 vCPU-hours."]}}